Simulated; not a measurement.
{"material": "amorphous Al₀.₇Ta₀.₃O₁.₅₄N₀.₁₇ on Si", "family": "amorphous insulators on silicon, germanium and other cubic channels", "design": {"channel": "Si", "host": "Al", "guest": "Ta", "share": 0.3, "nitrogen": 0.1}, "what": "one periodic stack of amorphous Al₀.₇Ta₀.₃O₁.₅₄N₀.₁₇ and Si(001), with two interfaces", "formula": "Al33Ta14N9O87Si88", "method": "A stack is periodic, with two abrupt interfaces on Si(001), and has no native oxide, interlayer, hydrogen or fixed charge. The insulator has just enough extra anions to take the electrons of the faces' cut bonds. The insulator was melted and quenched between the faces by the learned potential PET-MAD, with every mass set to 25 u, under restraints that keep the channel whole, its back bonds free of anions, the anions apart and the film unpolarised. Then r²SCAN relaxed it for up to about eight steps at one k-point, with the channel's inner planes held, and lined up the two sides by the potentials at their atoms. The insulator's edges are medians over 6 cells of the glass alone, which PET-MAD quenched and r²SCAN relaxed. They are from PBE0 with 1/ε∞ of exact exchange, in one snapshot of PET-MAD's zero-point and 300 K vibrations. The channel's edges are HSE06's at r²SCAN's lattice, with the valence edge raised as spin–orbit coupling raises r²SCAN's. The code is our DFT code, but for the channel's lattice and spin–orbit shift and the glass's ε∞, which are VASP's.", "check_against_measurements": {"summary": "This method failed its check, against internal photoemission from one group on 12 channels and photoemission from seven groups on silicon. Between channels, a change in the insulator's conduction edge over the channel's valence edge was 0.68 eV off (root mean square), where 0.5 was allowed and predicting no change gives 0.70. A change of insulator was 0.69 eV off for electrons, against 0.64, and 0.87 for holes, against 0.92. Without silica, both were about twice as far off as predicting no change. Against internal photoemission, the conduction edges of insulators other than silica lay 0.5 eV too low on silicon, on average, and 0.5 eV too high on germanium. Barriers for holes were 0.7 eV too high on average, and Al₂O₃'s and HfO₂'s on silicon 0.9 to 2.3 eV too high. Nine of the alloy channels weren't compared, SiGe among them. The channel's gap, which the barrier for electrons subtracts, is unchecked, as are the density, the permittivity and the bonds.", "properties": {}}, "caveats": ["The potential feels no long-range field, and it sets where the ions near the interface end up, and so the interface's dipole. Melting eight pairs again in r²SCAN moved their mean barriers by up to 0.7 eV, and the standard errors leave that out.", "A stack has a gap if r²SCAN gives it over 0.3 eV at its one k-point. The others are averaged in, and the mean is unsound if they are the majority.", "By our own rule, a cell is partly crystallised if its cations' strongest Bragg peak is over half a perfect crystal's. Glassy ones have 0.15 to 0.4 of it, and some lie between.", "The hybrid's gaps of these glasses can miss those of real films by about 2 eV either way. Silica's is 9.9 eV against a measured 8.9 (Afanas'ev and Stesmans, 2000)."], "why_null": "On silicon, melts by this potential put the conduction edges of Al₂O₃, AlN and ZrO₂ 0.9 to 1.7 eV below those from internal photoemission, so such melts' barriers are left null where the cations are mostly Al or mostly Zr.", "against_photoemission": "This very pair wasn't compared. In the check's Al₂O₃ on Si, the insulator's conduction edge over the channel's valence edge is 1.37 eV below the median of 4 series of measurements (whose values span 0.6 eV), and the barrier for holes is 1.87 eV above the median of 6 series of measurements (whose values span 1.0 eV). Nitrogen moves the valence edge, and this design may miss by another amount.", "this_stack": {"electron_barrier_ev": null, "hole_barrier_ev": null, "r2scan_gap_at_one_k_point_ev": 0.351}, "mean_of_all_stacks": {"electron_barrier_ev": null, "hole_barrier_ev": null, "percent_with_a_gap": 60.0}, "partly_crystallised": false, "strongest_bragg_peak_of_the_cations": 0.209, "mean_atom_of_the_channel_faces": {"bonds_to_insulator_anions": 2.0, "bonds_to_insulator_cations": 0.062, "bonds_along_the_face": 0.0, "share_with_under_four_bonds": 0.0}, "largest_force_left_ev_angstrom": 0.093, "quench_ps": 14.4, "structure_from_learned_potential": {"lattice_angstrom": [[10.88, 0.0, 0.0], [0.0, 10.88, 0.0], [0.0, 0.0, 31.996]], "sites_fractional": [["Si", 0.9685, 0.987, 0.4294], ["Si", 0.2565, 0.2901, 0.4305], ["Si", 0.9828, 0.4799, 0.4239], ["Si", 0.289, 0.768, 0.4346], ["Si", 0.4806, 0.993, 0.4282], ["Si", 0.7795, 0.2634, 0.4276], ["Si", 0.4936, 0.4766, 0.4171], ["Si", 0.769, 0.7768, 0.4222], ["Si", 0.1251, 0.3803, 0.3805], ["Si", 0.3628, 0.1311, 0.3881], ["Si", 0.1281, 0.8735, 0.392], ["Si", 0.3798, 0.6317, 0.3834], ["Si", 0.6327, 0.3594, 0.3813], ["Si", 0.8761, 0.1227, 0.3816], ["Si", 0.6222, 0.8859, 0.3831], ["Si", 0.8776, 0.6278, 0.3832], ["Si", 0.0027, 0.2491, 0.3398], ["Si", 0.2448, 0.0002, 0.344], ["Si", 0.007, 0.753, 0.3427], ["Si", 0.2527, 0.506, 0.3401], ["Si", 0.4949, 0.2425, 0.3412], ["Si", 0.7484, 0.0031, 0.3394], ["Si", 0.5043, 0.7535, 0.3402], ["Si", 0.7508, 0.5005, 0.3408], ["Si", 0.125, 0.125, 0.2975], ["Si", 0.375, 0.375, 0.2975], ["Si", 0.125, 0.625, 0.2975], ["Si", 0.375, 0.875, 0.2975], ["Si", 0.625, 0.125, 0.2975], ["Si", 0.875, 0.375, 0.2975], ["Si", 0.625, 0.625, 0.2975], ["Si", 0.875, 0.875, 0.2975], ["Si", 0.0, 0.0, 0.255], ["Si", 0.25, 0.25, 0.255], ["Si", 0.0, 0.5, 0.255], ["Si", 0.25, 0.75, 0.255], ["Si", 0.5, 0.0, 0.255], ["Si", 0.75, 0.25, 0.255], ["Si", 0.5, 0.5, 0.255], ["Si", 0.75, 0.75, 0.255], ["Si", 0.125, 0.375, 0.2125], ["Si", 0.375, 0.125, 0.2125], ["Si", 0.125, 0.875, 0.2125], ["Si", 0.375, 0.625, 0.2125], ["Si", 0.625, 0.375, 0.2125], ["Si", 0.875, 0.125, 0.2125], ["Si", 0.625, 0.875, 0.2125], ["Si", 0.875, 0.625, 0.2125], ["Si", 0.0, 0.25, 0.17], ["Si", 0.25, 0.0, 0.17], ["Si", 0.0, 0.75, 0.17], ["Si", 0.25, 0.5, 0.17], ["Si", 0.5, 0.25, 0.17], ["Si", 0.75, 0.0, 0.17], ["Si", 0.5, 0.75, 0.17], ["Si", 0.75, 0.5, 0.17], ["Si", 0.125, 0.125, 0.1275], ["Si", 0.375, 0.375, 0.1275], ["Si", 0.125, 0.625, 0.1275], ["Si", 0.375, 0.875, 0.1275], ["Si", 0.625, 0.125, 0.1275], ["Si", 0.875, 0.375, 0.1275], ["Si", 0.625, 0.625, 0.1275], ["Si", 0.875, 0.875, 0.1275], ["Si", 0.995, 0.0013, 0.0827], ["Si", 0.2488, 0.249, 0.0864], ["Si", 0.998, 0.5001, 0.0864], ["Si", 0.2469, 0.7558, 0.0879], ["Si", 0.5021, 0.0043, 0.0845], ["Si", 0.747, 0.2499, 0.0815], ["Si", 0.506, 0.5003, 0.0854], ["Si", 0.7558, 0.7444, 0.0837], ["Si", 0.1169, 0.3684, 0.0459], ["Si", 0.3805, 0.1408, 0.0426], ["Si", 0.1294, 0.877, 0.0429], ["Si", 0.3762, 0.6323, 0.0491], ["Si", 0.6262, 0.3852, 0.0375], ["Si", 0.8703, 0.1214, 0.0367], ["Si", 0.6287, 0.8722, 0.0441], ["Si", 0.8879, 0.6227, 0.0396], ["Si", 0.9929, 0.2615, 0.9961], ["Si", 0.2757, 0.9906, 0.0047], ["Si", 0.0504, 0.7185, 0.9998], ["Si", 0.2427, 0.5087, 0.0132], ["Si", 0.4511, 0.3119, 0.9998], ["Si", 0.7286, 0.9987, 0.9958], ["Si", 0.4728, 0.7754, 0.0057], ["Si", 0.7895, 0.4755, 0.9961], ["Al", 0.6694, 0.1512, 0.7955], ["O", 0.2762, 0.3494, 0.5921], ["O", 0.6538, 0.7679, 0.5408], ["O", 0.2969, 0.6393, 0.5823], ["O", 0.4071, 0.7855, 0.5334], ["O", 0.73, 0.9254, 0.6754], ["O", 0.0687, 0.0333, 0.7245], ["O", 0.9303, 0.4679, 0.6867], ["Al", 0.1871, 0.6844, 0.7795], ["O", 0.1123, 0.0344, 0.8777], ["O", 0.6641, 0.2024, 0.8929], ["Ta", 0.9515, 0.0828, 0.8388], ["O", 0.2805, 0.4738, 0.5155], ["Al", 0.2369, 0.2114, 0.6289], ["O", 0.1844, 0.2901, 0.88], ["O", 0.9097, 0.2227, 0.87], ["O", 0.3271, 0.8234, 0.6568], ["Al", 0.0091, 0.5673, 0.6011], ["Al", 0.491, 0.0986, 0.6145], ["Al", 0.3311, 0.6335, 0.5244], ["Ta", 0.3845, 0.809, 0.5883], ["O", 0.7581, 0.5321, 0.9512], ["O", 0.9912, 0.0759, 0.4686], ["O", 0.7908, 0.9005, 0.5982], ["Al", 0.4229, 0.4858, 0.7816], ["Al", 0.0663, 0.3969, 0.6681], ["O", 0.8796, 0.4663, 0.6084], ["O", 0.8343, 0.4477, 0.76], ["O", 0.9502, 0.0189, 0.6388], ["O", 0.5013, 0.853, 0.7984], ["N", 0.5191, 0.136, 0.6721], ["Al", 0.9983, 0.1176, 0.6809], ["Al", 0.4316, 0.4258, 0.4957], ["Al", 0.2882, 0.5025, 0.6121], ["Ta", 0.535, 0.6351, 0.6644], ["Ta", 0.5607, 0.7831, 0.906], ["O", 0.9044, 0.9401, 0.8755], ["N", 0.4516, 0.3976, 0.7313], ["O", 0.6418, 0.0737, 0.7457], ["Ta", 0.2763, 0.3287, 0.7385], ["O", 0.3025, 0.8697, 0.8697], ["O", 0.8678, 0.8772, 0.4412], ["N", 0.435, 0.4971, 0.6458], ["Al", 0.6548, 0.9098, 0.5663], ["Ta", 0.8964, 0.844, 0.6504], ["O", 0.9426, 0.7028, 0.6217], ["Al", 0.8789, 0.4211, 0.5489], ["Ta", 0.401, 0.0011, 0.8518], ["Al", 0.688, 0.2807, 0.6042], ["O", 0.5279, 0.2579, 0.5996], ["O", 0.84, 0.6277, 0.8171], ["O", 0.1909, 0.2885, 0.4753], ["O", 0.0568, 0.5183, 0.4647], ["Al", 0.6177, 0.1548, 0.5037], ["O", 0.5122, 0.7258, 0.9588], ["Al", 0.3508, 0.8178, 0.7107], ["Al", 0.1148, 0.4226, 0.5049], ["O", 0.8751, 0.3769, 0.4345], ["Al", 0.1647, 0.9007, 0.8397], ["N", 0.3207, 0.2796, 0.6743], ["N", 0.6086, 0.0612, 0.9705], ["O", 0.7013, 0.6003, 0.6711], ["O", 0.4687, 0.7085, 0.7129], ["N", 0.7264, 0.7386, 0.9041], ["O", 0.1345, 0.508, 0.6351], ["O", 0.5551, 0.5022, 0.4636], ["Al", 0.7955, 0.477, 0.6557], ["Ta", 0.5395, 0.1345, 0.9244], ["O", 0.2713, 0.1544, 0.7434], ["O", 0.4808, 0.2768, 0.9515], ["O", 0.0356, 0.5123, 0.5513], ["O", 0.3881, 0.8808, 0.4426], ["N", 0.5731, 0.5556, 0.7966], ["Ta", 0.4848, 0.3438, 0.6751], ["O", 0.0522, 0.4742, 0.8313], ["Al", 0.8467, 0.0547, 0.5933], ["O", 0.2066, 0.8051, 0.74], ["O", 0.5454, 0.9519, 0.8896], ["O", 0.3426, 0.6354, 0.7884], ["Ta", 0.1859, 0.1509, 0.9133], ["O", 0.0789, 0.2, 0.806], ["Al", 0.9778, 0.4904, 0.7404], ["O", 0.4897, 0.6908, 0.8654], ["O", 0.3418, 0.1347, 0.5919], ["O", 0.541, 0.0658, 0.4668], ["Ta", 0.882, 0.826, 0.9175], ["Al", 0.3603, 0.1015, 0.6961], ["Al", 0.0631, 0.8664, 0.7187], ["O", 0.7739, 0.5351, 0.526], ["O", 0.2698, 0.0088, 0.8087], ["O", 0.059, 0.613, 0.7592], ["O", 0.9412, 0.658, 0.8899], ["O", 0.9114, 0.8162, 0.709], ["O", 0.7611, 0.3116, 0.5593], ["Al", 0.7663, 0.2933, 0.8661], ["Al", 0.9975, 0.6232, 0.8371], ["O", 0.481, 0.2794, 0.5177], ["Ta", 0.7376, 0.4958, 0.8054], ["O", 0.3735, 0.8813, 0.9935], ["O", 0.5223, 0.0887, 0.8108], ["O", 0.0498, 0.9657, 0.8031], ["O", 0.2376, 0.8996, 0.5869], ["Al", 0.7983, 0.5804, 0.9017], ["O", 0.2687, 0.6915, 0.4766], ["O", 0.8094, 0.9217, 0.96], ["O", 0.6646, 0.0575, 0.5442], ["O", 0.7011, 0.3015, 0.8137], ["O", 0.8052, 0.0769, 0.8102], ["O", 0.7572, 0.2076, 0.4765], ["O", 0.2348, 0.05, 0.9609], ["O", 0.077, 0.241, 0.6518], ["O", 0.1145, 0.392, 0.7226], ["O", 0.0664, 0.2187, 0.954], ["O", 0.5129, 0.9472, 0.5956], ["Al", 0.2059, 0.9166, 0.6389], ["O", 0.4868, 0.5567, 0.5306], ["O", 0.3833, 0.3838, 0.4402], ["O", 0.6963, 0.7056, 0.4594], ["O", 0.4093, 0.9649, 0.7255], ["O", 0.1184, 0.7416, 0.8271], ["O", 0.0826, 0.851, 0.6636], ["O", 0.9767, 0.3248, 0.5156], ["O", 0.2405, 0.0616, 0.6596], ["Al", 0.1476, 0.3474, 0.83], ["O", 0.9313, 0.1011, 0.5532], ["Al", 0.9258, 0.1739, 0.5061], ["N", 0.2865, 0.3827, 0.795], ["O", 0.7617, 0.4558, 0.8684], ["Al", 0.3972, 0.2692, 0.5655], ["Al", 0.4852, 0.6983, 0.8099], ["Ta", 0.7004, 0.0853, 0.6857], ["O", 0.6772, 0.3611, 0.6538], ["Ta", 0.6445, 0.6266, 0.5091], ["O", 0.8862, 0.3636, 0.9855], ["O", 0.342, 0.4148, 0.9904], ["O", 0.7309, 0.1336, 0.6245], ["O", 0.5277, 0.7268, 0.6174], ["Al", 0.5152, 0.9817, 0.767], ["N", 0.3677, 0.1189, 0.8932], ["Al", 0.15, 0.0775, 0.775], ["O", 0.1518, 0.6085, 0.9883], ["O", 0.851, 0.1623, 0.6997], ["O", 0.01, 0.7826, 0.9557]]}, "structure_after_r2scan": {"lattice_angstrom": [[10.88, 0.0, 0.0], [0.0, 10.88, 0.0], [0.0, 0.0, 31.996]], "sites_fractional": [["Si", 0.9658, 0.9866, 0.4279], ["Si", 0.2527, 0.2911, 0.4285], ["Si", 0.9784, 0.4809, 0.4222], ["Si", 0.2879, 0.7683, 0.4318], ["Si", 0.4769, 0.9938, 0.426], ["Si", 0.7758, 0.264, 0.4258], ["Si", 0.4904, 0.4777, 0.4156], ["Si", 0.7657, 0.7785, 0.4205], ["Si", 0.1221, 0.3823, 0.3795], ["Si", 0.3587, 0.1318, 0.3872], ["Si", 0.1263, 0.8734, 0.3919], ["Si", 0.3788, 0.6328, 0.3821], ["Si", 0.6288, 0.3596, 0.3805], ["Si", 0.8745, 0.1228, 0.3809], ["Si", 0.6199, 0.8876, 0.3822], ["Si", 0.8738, 0.6294, 0.3826], ["Si", 0.0017, 0.2487, 0.3392], ["Si", 0.2433, 0.9987, 0.3433], ["Si", 0.0058, 0.7529, 0.3423], ["Si", 0.2523, 0.5054, 0.3394], ["Si", 0.4927, 0.2415, 0.3405], ["Si", 0.748, 0.0027, 0.3387], ["Si", 0.5045, 0.7536, 0.3394], ["Si", 0.7498, 0.4999, 0.3403], ["Si", 0.125, 0.125, 0.2975], ["Si", 0.375, 0.375, 0.2975], ["Si", 0.125, 0.625, 0.2975], ["Si", 0.375, 0.875, 0.2975], ["Si", 0.625, 0.125, 0.2975], ["Si", 0.875, 0.375, 0.2975], ["Si", 0.625, 0.625, 0.2975], ["Si", 0.875, 0.875, 0.2975], ["Si", 0.0, 0.0, 0.255], ["Si", 0.25, 0.25, 0.255], ["Si", 0.0, 0.5, 0.255], ["Si", 0.25, 0.75, 0.255], ["Si", 0.5, 0.0, 0.255], ["Si", 0.75, 0.25, 0.255], ["Si", 0.5, 0.5, 0.255], ["Si", 0.75, 0.75, 0.255], ["Si", 0.125, 0.375, 0.2125], ["Si", 0.375, 0.125, 0.2125], ["Si", 0.125, 0.875, 0.2125], ["Si", 0.375, 0.625, 0.2125], ["Si", 0.625, 0.375, 0.2125], ["Si", 0.875, 0.125, 0.2125], ["Si", 0.625, 0.875, 0.2125], ["Si", 0.875, 0.625, 0.2125], ["Si", 0.0, 0.25, 0.17], ["Si", 0.25, 0.0, 0.17], ["Si", 0.0, 0.75, 0.17], ["Si", 0.25, 0.5, 0.17], ["Si", 0.5, 0.25, 0.17], ["Si", 0.75, 0.0, 0.17], ["Si", 0.5, 0.75, 0.17], ["Si", 0.75, 0.5, 0.17], ["Si", 0.125, 0.125, 0.1275], ["Si", 0.375, 0.375, 0.1275], ["Si", 0.125, 0.625, 0.1275], ["Si", 0.375, 0.875, 0.1275], ["Si", 0.625, 0.125, 0.1275], ["Si", 0.875, 0.375, 0.1275], ["Si", 0.625, 0.625, 0.1275], ["Si", 0.875, 0.875, 0.1275], ["Si", 0.997, 0.9985, 0.0824], ["Si", 0.2497, 0.2474, 0.0861], ["Si", 0.9994, 0.4983, 0.0858], ["Si", 0.2486, 0.7537, 0.0875], ["Si", 0.5024, 0.0034, 0.0841], ["Si", 0.7483, 0.2476, 0.0814], ["Si", 0.5068, 0.4994, 0.0852], ["Si", 0.7567, 0.7432, 0.0835], ["Si", 0.1182, 0.3659, 0.0452], ["Si", 0.379, 0.137, 0.0414], ["Si", 0.1297, 0.8725, 0.0417], ["Si", 0.3765, 0.6293, 0.0482], ["Si", 0.6261, 0.3818, 0.0373], ["Si", 0.872, 0.1182, 0.0361], ["Si", 0.6275, 0.8686, 0.0435], ["Si", 0.8878, 0.6204, 0.0385], ["Si", 0.9924, 0.2603, 0.996], ["Si", 0.2754, 0.9856, 0.0035], ["Si", 0.0531, 0.7117, 0.9987], ["Si", 0.2446, 0.5045, 0.012], ["Si", 0.4518, 0.3076, 0.9992], ["Si", 0.7308, 0.9926, 0.996], ["Si", 0.4715, 0.7725, 0.0048], ["Si", 0.7887, 0.4711, 0.9963], ["Al", 0.6653, 0.144, 0.7953], ["O", 0.2703, 0.3452, 0.5911], ["O", 0.6421, 0.7709, 0.5387], ["O", 0.2896, 0.6369, 0.581], ["O", 0.3935, 0.7886, 0.5322], ["O", 0.7224, 0.9226, 0.6734], ["O", 0.063, 0.0246, 0.7234], ["O", 0.9233, 0.4628, 0.6855], ["Al", 0.1832, 0.6766, 0.7782], ["O", 0.1087, 0.0305, 0.8763], ["O", 0.6569, 0.1942, 0.8891], ["Ta", 0.9466, 0.0734, 0.8383], ["O", 0.2739, 0.473, 0.5145], ["Al", 0.2309, 0.2058, 0.627], ["O", 0.1807, 0.2842, 0.8777], ["O", 0.9066, 0.2163, 0.868], ["O", 0.3182, 0.8181, 0.6565], ["Al", 0.003, 0.5645, 0.5996], ["Al", 0.4874, 0.0959, 0.6119], ["Al", 0.323, 0.634, 0.5221], ["Ta", 0.3736, 0.8074, 0.5871], ["O", 0.7518, 0.5261, 0.9512], ["O", 0.9859, 0.076, 0.4674], ["O", 0.7829, 0.8996, 0.5964], ["Al", 0.42, 0.4777, 0.7805], ["Al", 0.0573, 0.3921, 0.6659], ["O", 0.8759, 0.4614, 0.6073], ["O", 0.8322, 0.4412, 0.7592], ["O", 0.9477, 0.0128, 0.6375], ["O", 0.4987, 0.8439, 0.7953], ["N", 0.5152, 0.1324, 0.67], ["Al", 0.995, 0.1111, 0.6801], ["Al", 0.4258, 0.4281, 0.4942], ["Al", 0.2813, 0.4992, 0.6102], ["Ta", 0.5281, 0.6309, 0.6628], ["Ta", 0.5594, 0.7758, 0.9052], ["O", 0.9032, 0.9316, 0.8749], ["N", 0.4453, 0.3929, 0.7293], ["O", 0.6373, 0.0707, 0.7444], ["Ta", 0.2702, 0.3223, 0.7365], ["O", 0.2978, 0.8614, 0.8672], ["O", 0.8641, 0.878, 0.4401], ["N", 0.4268, 0.493, 0.6444], ["Al", 0.6452, 0.9109, 0.5647], ["Ta", 0.8889, 0.8392, 0.6495], ["O", 0.9332, 0.6989, 0.6202], ["Al", 0.8726, 0.4214, 0.5467], ["Ta", 0.3967, 0.9945, 0.8509], ["Al", 0.6818, 0.2777, 0.602], ["O", 0.5208, 0.2577, 0.5986], ["O", 0.8385, 0.6208, 0.8161], ["O", 0.1866, 0.2887, 0.4735], ["O", 0.0502, 0.5182, 0.4637], ["Al", 0.609, 0.1572, 0.5017], ["O", 0.5134, 0.7199, 0.9581], ["Al", 0.3459, 0.8137, 0.7102], ["Al", 0.1091, 0.4203, 0.5027], ["O", 0.8711, 0.3774, 0.4335], ["Al", 0.1603, 0.8936, 0.8385], ["N", 0.3163, 0.2723, 0.6728], ["N", 0.6153, 0.0549, 0.9678], ["O", 0.6958, 0.5981, 0.6681], ["O", 0.4617, 0.7026, 0.7114], ["N", 0.7258, 0.7319, 0.9023], ["O", 0.1278, 0.5036, 0.6335], ["O", 0.5518, 0.5027, 0.4624], ["Al", 0.7898, 0.4738, 0.6542], ["Ta", 0.5383, 0.1278, 0.9237], ["O", 0.2644, 0.1482, 0.7413], ["O", 0.4824, 0.2699, 0.9506], ["O", 0.0291, 0.5118, 0.5497], ["O", 0.3871, 0.8803, 0.4414], ["N", 0.5705, 0.5476, 0.795], ["Ta", 0.4781, 0.3397, 0.673], ["O", 0.0506, 0.4693, 0.8263], ["Al", 0.8442, 0.0508, 0.5932], ["O", 0.2031, 0.8021, 0.7398], ["O", 0.5421, 0.9439, 0.8874], ["O", 0.3388, 0.6267, 0.7873], ["Ta", 0.1816, 0.1469, 0.9127], ["O", 0.0738, 0.1926, 0.8039], ["Al", 0.9741, 0.4865, 0.7389], ["O", 0.4897, 0.6831, 0.8643], ["O", 0.3374, 0.1312, 0.59], ["O", 0.5363, 0.069, 0.4644], ["Ta", 0.8813, 0.8177, 0.9177], ["Al", 0.3556, 0.0962, 0.6942], ["Al", 0.0546, 0.8553, 0.7191], ["O", 0.7691, 0.5387, 0.5253], ["O", 0.2657, 0.0017, 0.8069], ["O", 0.0598, 0.6125, 0.7521], ["O", 0.9387, 0.6442, 0.8903], ["O", 0.9007, 0.8117, 0.7079], ["O", 0.7517, 0.3152, 0.5573], ["Al", 0.7626, 0.2865, 0.865], ["Al", 0.9935, 0.615, 0.8383], ["O", 0.4745, 0.2808, 0.5163], ["Ta", 0.7354, 0.4892, 0.8046], ["O", 0.3758, 0.8799, 0.9901], ["O", 0.5171, 0.081, 0.8091], ["O", 0.045, 0.9579, 0.8017], ["O", 0.225, 0.8945, 0.5868], ["Al", 0.7941, 0.5724, 0.9022], ["O", 0.2666, 0.6898, 0.4738], ["O", 0.8102, 0.9126, 0.9599], ["O", 0.6416, 0.0616, 0.5445], ["O", 0.7, 0.2953, 0.8122], ["O", 0.8001, 0.0673, 0.8095], ["O", 0.7517, 0.2075, 0.4751], ["O", 0.2301, 0.0439, 0.9594], ["O", 0.0712, 0.2357, 0.6501], ["O", 0.109, 0.3854, 0.7202], ["O", 0.0632, 0.2158, 0.9529], ["O", 0.5046, 0.9412, 0.596], ["Al", 0.1967, 0.9105, 0.639], ["O", 0.4791, 0.5606, 0.5284], ["O", 0.3787, 0.3864, 0.4388], ["O", 0.692, 0.7064, 0.4579], ["O", 0.4065, 0.9609, 0.7235], ["O", 0.1118, 0.7331, 0.8255], ["O", 0.0741, 0.843, 0.6637], ["O", 0.9705, 0.3231, 0.5146], ["O", 0.2344, 0.0567, 0.6579], ["Al", 0.1426, 0.3384, 0.8278], ["O", 0.9176, 0.0998, 0.5512], ["Al", 0.9174, 0.1733, 0.504], ["N", 0.2842, 0.3742, 0.7928], ["O", 0.76, 0.4491, 0.8675], ["Al", 0.3909, 0.2668, 0.5638], ["Al", 0.4825, 0.6906, 0.8089], ["Ta", 0.6955, 0.0824, 0.6845], ["O", 0.6717, 0.3578, 0.6522], ["Ta", 0.639, 0.6279, 0.507], ["O", 0.8872, 0.362, 0.9834], ["O", 0.344, 0.4111, 0.9885], ["O", 0.7286, 0.1326, 0.6232], ["O", 0.5165, 0.7203, 0.6158], ["Al", 0.5121, 0.9749, 0.7653], ["N", 0.3626, 0.1113, 0.892], ["Al", 0.1452, 0.0692, 0.7736], ["O", 0.1544, 0.6031, 0.9861], ["O", 0.8476, 0.1573, 0.698], ["O", 0.0134, 0.7752, 0.9538]]}, "definitions": "The barrier for holes is the channel's valence edge less the insulator's, and that for electrons is the insulator's conduction edge less the channel's. By our own rule, the glass's valence edge passes over one filled level for every 20 anions, which in oxides usually puts it 0.2 to 0.7 eV under the highest, and with nitrogen can put it further. Its conduction edge passes over up to as many empty levels that are spread over fewer than ten atoms.", "run_times": ["r²SCAN and HSE06 on the channel's crystal in our DFT code (8 atoms): 26 s on 16 vCPUs (Intel Xeon).", "melt, quench and vibrations of the glass with PET-MAD, 6 runs (117 atoms): 2,170 to 2,951 s each on 4 vCPUs (AMD EPYC).", "r²SCAN relaxation of the glass in our DFT code, 6 runs (117 atoms): 241 to 539 s each on 16 vCPUs (AMD EPYC, Intel Xeon).", "levels of the glass in our DFT code, once with HSE06 and twice with dielectric-dependent PBE0, 6 runs (117 atoms): 189 to 455 s each on 16 vCPUs (AMD EPYC).", "melt and quench of the insulator on the channel with PET-MAD, 10 runs (231 atoms): 441 to 1,601 s each on 16 vCPUs (AMD EPYC, Intel Xeon).", "r²SCAN relaxation of the stack in our DFT code, 10 runs (231 atoms): 153 to 360 s each on 16 vCPUs (AMD EPYC, Intel Xeon)."]}